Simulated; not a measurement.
{"formula": "SrMgPH", "space_group": "R-3m", "property": "refractive index and optical absorption", "method": {"name": "r²SCAN by independent particles, moved to HSE06's gap, without excitons, local fields, phonons or spin–orbit coupling", "program": "dft", "known_error": "In our tests on 54 crystals with direct gaps over 1.2 eV, it missed the refractive index measured below the gap by 3% on average, while Abbe numbers were about a quarter too high, and absorption near the edge was often only half the measured."}, "notes": ["The onsets share the error of HSE06's gap. In our tests on 150 semiconductors to which it gave 1 to 4 eV, HSE06 missed the measured gap by 0.3 eV on average, and was up to about 1 eV too narrow in ionic ones.", "Coordinates of k are in the reciprocal axes of the conventional cell.", "The remaining notes are on the crystal's structure and ground state.", "The gap in r²SCAN is typically 20 to 30% too narrow, by our tests."], "caution": "Some of these results are doubtful; see the notes after them.", "values": {"refractive_index_at_long_wavelengths": 2.34, "electronic_permittivity": 5.47, "refractive_index_at_589_nm": 2.52, "refractive_index_at_589_nm_by_polarisation": {"across c": 2.49, "along c": 2.57}, "birefringence_at_long_wavelengths": 0.052, "birefringence_at_589_nm": 0.084, "abbe_number": null, "onset_of_direct_absorption_at_1_per_μm_eV": 3.07, "onset_above_band_gap_eV": 0.76, "onset_of_direct_absorption_at_10_per_μm_eV": 3.15, "direct_absorption_at_589_nm_per_μm": 0, "efficiency_of_an_ideal_solar_cell_0.5_μm_thick_by_direct_absorption_percent": 3.2}, "structure": {"cell": {"a": 4.267, "c": 31.846}, "sites": [["Sr", "6c", 0, 0, 0.1138], ["Mg", "6c", 0, 0, 0.3039], ["P", "6c", 0, 0, 0.3868], ["H", "6c", 0, 0, 0.1929]], "relaxed_in": "r²SCAN", "starting_structure": "a calculated one, made by putting other elements into a structure from the Materials Project or the Crystallography Open Database and relaxing it with the learned potential PET-OMat"}, "ground_state": {"method": "r²SCAN", "program": "dft", "energy_above_hull_meV_per_atom": 16, "magnetic_order": "none"}, "notes_on_the_results": {"notes": ["Every transition is moved up by 0.49 eV, which makes the least direct gap 2.91 eV, as in HSE06. The band gap in HSE06 is 2.30 eV, and without phonons nothing is absorbed between the two.", "The transition across r²SCAN's least direct gap, at the zone-boundary point k = (0.5, 0, 0.5), is weak: its Kane energy 2|p|²/m is 0.06 eV, as a mean over polarisations (0.09 across c and 0.00 along c). The first transition at that point whose mean Kane energy is 1 eV or more lies 0.20 eV higher.", "Up to 10 eV, the mean ε₂, smoothed by 0.1 eV, has peaks of 3.2 at 3.4 eV and 12 at 5.6 eV.", "The mean index rises by 0.1681 from 656 to 486 nm, for an Abbe number of 9.0, which doesn't count, since with phonons the crystal would absorb some of that light across its indirect gap.", "Sunlight (AM1.5G) offers 8.9 mA/cm² above the band gap of 2.30 eV, of which a film 500 nm thick on a mirror, with no reflection at its front, absorbs 1.8 by direct transitions. With only the radiative loss of a perfect absorber with that gap, a film's efficiency would be 3.2%. With so indirect a gap a real film also absorbs with a phonon's help, as silicon does, and could be far more efficient."]}, "run_times": {"this_property": ["HSE06 single point with band energies (8 atoms, 64 k-points, bands at 2 k-points): 12 s on 16 vCPUs (AMD EPYC).", "r²SCAN single point with independent-particle optics (8 atoms, 98 k-points, 69 bands, k·p interpolation between the k-points): 35 s on 4 vCPUs (Intel Xeon).", "r²SCAN single point with independent-particle optics (8 atoms, 98 k-points, 1 k-point for the optics, 24 empty bands): 8 s on 4 vCPUs (Intel Xeon).", "Together these used 6.1 vCPU-minutes."]}}